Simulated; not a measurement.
{"fragment": "I", "formula": "I", "covered_by": "F*, 18 in the cell, or 14.5 a nm²", "face": "tetragonal MoSi₂(112)", "about": "Part of a network of reactions for the thermal atomic layer deposition of MoSi2 on itself. The slab was cut from the crystal at rev-vdW-DF2's lattice (a = 3.215, c = 7.867 Å), and is 8.3 Å thick, with its lowest 57% of atoms held and Si outermost. In rev-vdW-DF2 it had the lowest surface energy of 19 endings of 9 low-index faces that aren't polar, each in its smallest cell, at chemical potentials midway between those of the film's equilibria with its two neighbouring solids. In rev-vdW-DF2's tests of this slab with Cl, CO and an adatom, a finer k-mesh than the energies' moved an energy of adsorption by up to 0.02 eV (1.8%), a wider cell (where the site was the same) by 0.03 eV (2.3%), and more held layers by 0.09 eV (7.4%), where the percentages are of those energies' mean size. Its outer atoms shift off their symmetric places, in patterns that lie within 0.02 eV a cell of one another. The film is taken to be this form of the crystal, though it may grow in another, or be amorphous.", "method": "Plane-wave PAW DFT in our DFT code. rev-vdW-DF2 made the structures and vibrations, from starts that learned potentials proposed, and r²SCAN+rVV10, optB88-vdW and RPBE are single points on those structures. optB88-vdW is close kin to rev-vdW-DF2, so their agreement shows little. RPBE has no dispersion, so it binds large fragments too weakly, to the slab and to each other. A star marks what is adsorbed. Energies are electronic, with no zero-point energy unless they say so. PET-MAD ran with D3 dispersion. The slab is Mo24Si60, with its lowest 48 atoms held, in a cell of 1.24 nm² by 25 Å, with a dipole correction. Its k-mesh is 2×2 shifted for structures and 3×3 for energies, which are extrapolated from a Gaussian smearing of 0.2 eV. Each energy had a search for lower electronic states. rev-vdW-DF2's also tested for a magnet, and the other methods have spin only where it found one. In a bond or a structure the slab's atoms are marked (s) and the layer's (l), and z is from the slab's highest atom under the layer alone. Atoms count as bonded within 1.22 times the sum of their covalent radii plus 0.1 Å, and hollows of different stacking aren't told apart. Wavenumbers are with the slab held still, so by the reduced mass the stretch of a bond to one of its atoms is too low, by up to about half where that atom is much the lighter. The layer is held still too, so the stretch of a heavy atom's bond to one of its light atoms can be several times too low. The layer's copies are spectators, and whatever the equation names is added to them. Every structure has that same count, which stay whole on the slab but are arranged anew, and its energy is taken against the layer alone, as its own search arranged it, which needn't be the lowest way. What is added can squeeze the spectators into the rest of a small cell, which can cost more than on a wide face at this coverage. Only a metal atom that is added, bare or in a complex, may bond to spectators, and not if one of its ligands is their like. Any other bond to one counts as another species, and so as another step. Whether such a layer would form, or last at a process's temperature, isn't tested here.", "the_layer_alone_in_rev-vdW-DF2": {"copies_by_their_bonds": {"F to 1 Si": 13, "F to 1 Mo and 1 Si": 3, "F to 2 Si": 2}, "it_rebuilds_the_face": "It moves atoms of the slab by up to about 1.5 Å."}, "known_errors": ["Against 9 binding energies of H, O and small molecules on Ru, Rh and Ir, derived from measurements, the mean absolute error was 0.33 eV (29% of the mean size) in rev-vdW-DF2, 0.49 (43%) in r²SCAN+rVV10, 0.33 (29%) in optB88-vdW and 0.29 (25%) in RPBE. In rev-vdW-DF2, all of them were too strong. RPBE's error is mostly that of NH₃ and two alkanes, which it binds too weakly or not at all. In rev-vdW-DF2, 7 differences between them of over 0.2 eV (0.61 on average) were 25% off, and 100% had the right sign. So rev-vdW-DF2 missed our pass mark (0.2 eV and 25%, with differences under 50% off and 85% right in sign). Trends between faces are barely tested. No measured case had a halogen, a precursor or a large ligand, or was on Mo or a compound.", "That check is of clean faces. Among spectators only two values were checked, water's binding among O on Ru and CO's barrier to burning among O on Rh (with 0.44 of a layer, against the measured 0.5), and the mean absolute error was 0.18 eV (20% of the mean size) in rev-vdW-DF2, 0.33 (37%) in r²SCAN+rVV10, 0.18 (21%) in optB88-vdW and 0.27 (30%) in RPBE. These are too few for a pass.", "A lower arrangement may exist. A fragment that is no step's reactant has seldom had such a start.", "Of 161 random states and tops on covered faces, a search twice as long from another seed found one lower by over 0.1 eV for 29 (18%), by 1.12 eV at most, and only a higher one for 25. It found one for 1 of the 2 that had none.", "In 14 random cases with no spin in the narrower cells, VASP's r²SCAN+rVV10 gave the saddles' heights over their two ends within 0.008 eV of this program's on average (1.0% of their mean size), and 0.04 eV at worst."], "search": "The learned potential PET-MAD relaxed 118 starts, and then 96 changes to the lowest. Some were set aside, as one of the slab's atoms left its site (35 starts). Another learned potential relaxed the lowest again. DFT relaxed 3 of the proposed structures.", "reaction": "I(g) → I*", "its_energy_eV": {"covered": {"rev-vdW-DF2": -1.9, "r²SCAN+rVV10": -2.17, "optB88-vdW": -1.98, "RPBE": -0.99, "range": "1.18 eV, 67% of their mean size (0.27 eV without RPBE)", "signs": "agree"}, "clean": {"rev-vdW-DF2": -2.72, "r²SCAN+rVV10": -2.79, "optB88-vdW": -2.73, "RPBE": -2.32}}, "rise_from_the_clean_face_eV": {"rev-vdW-DF2": 0.81, "r²SCAN+rVV10": 0.63, "optB88-vdW": 0.75, "RPBE": 1.33, "range": "0.70 eV, 80% of their mean size (0.18 eV without RPBE)", "signs": "agree"}, "in_rev-vdW-DF2": {"bonded": "I to 1 Si", "bonded_on_the_clean_face": "I to 1 Si", "bonds_to_the_slab_Å": {"I1–Si(s)": [2.47]}, "bader_charge_e": -0.29, "work_function_eV": {"the_layer_alone": 6.87, "with_it": 6.38}, "to_the_nearest_spectators_Å": ["I1–F(l) 3.19", "I1–F(l) 3.27", "I1–F(l) 3.27"], "structure_Å": "I1 0.00 0.00 1.93; Si(s) 0.40 0.01 -0.50; F(l) -2.06 1.74 0.23; F(l) 3.17 -0.13 1.13; F(l) 0.37 -2.97 0.61"}, "notes_on_the_results": {"doubts": ["I*, with the layer, moves an atom of the slab by about 1.71 Å, so it doesn't simply lie on the face as that was cut."]}, "run_times": ["a search for a fragment's layers with the learned potential PET-MAD (113 atoms): 2,383 s on 16 vCPUs (AMD EPYC).", "anneals by molecular dynamics, and relaxations with a learned potential, and not DFT (102 atoms): 85 s on one shared H100.", "relaxations with a learned potential, and not DFT, 2 runs (102 to 103 atoms): 2 to 3 s each on one shared H100.", "rev-vdW-DF2 relaxation of a slab in our DFT code, 8 runs (102 to 103 atoms): 72 to 279 s each on 16 vCPUs (AMD EPYC, Intel Xeon).", "rev-vdW-DF2 single point on a slab in our DFT code, with a search for lower electronic states, 3 runs (102 to 103 atoms): 19 to 239 s each on 16 vCPUs (AMD EPYC).", "a search for a fragment's poses with the learned potential PET-MAD (85 atoms): 69 s on 16 vCPUs (AMD EPYC).", "a search for a fragment's poses among spectators with the learned potential PET-MAD (103 atoms): 870 s on 16 vCPUs (Intel Xeon).", "r²SCAN+rVV10 single point on a slab in our DFT code, with a search for lower electronic states, 2 runs (102 to 103 atoms): 132 to 276 s each on 16 vCPUs (AMD EPYC, Intel Xeon).", "optB88-vdW single point on a slab in our DFT code, with a search for lower electronic states, 2 runs (102 to 103 atoms): 37 to 77 s each on 16 vCPUs (AMD EPYC).", "RPBE single point on a slab in our DFT code, with a search for lower electronic states, 2 runs (102 to 103 atoms): 23 to 34 s each on 16 vCPUs (AMD EPYC).", "rev-vdW-DF2 force constants of an adsorbate by finite differences in our DFT code (103 atoms): 74 s on 16 vCPUs (AMD EPYC)."]}